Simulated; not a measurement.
{"material": "Si₀.₆₅₆₂₅Ge₀.₃₄₃₇₅/Si on Si₀.₇₅Ge₀.₂₅(110)", "family": "junctions of silicon, germanium and tin", "design": {"substrate": "Si0.75Ge0.25", "face": "110", "first": "Si0.65625Ge0.34375", "second": "Si"}, "junction": "Si₀.₆₅₆₂₅Ge₀.₃₄₃₇₅/Si on Si₀.₇₅Ge₀.₂₅(110)", "substrate": "Si0.75Ge0.25", "face": "110", "method": "VASP. Each layer is strained to the substrate's lattice and relaxed in r²SCAN+rVV10. Its band edges are HSE06's, plus the shift that spin–orbit coupling gives the valence edge in r²SCAN. A superlattice of the two, relaxed in r²SCAN, lines them up. An alloy's conduction edge is the centre of its lowest unfolded valley. Its valence edge comes from the centre of its cell's three top levels, split again by the standard three-band formula, with its parents' calculated splitting under this strain and the cell's own strength of spin–orbit coupling.", "check_against_measurements": {"summary": "Against 19 measured junctions on (001), the barrier for holes missed by 0.10 eV on average, which passed narrowly. Most were measured by only one laboratory each, 17 have pure silicon as one side, and only three differ in tin, by up to 10%. The four barriers for electrons all join silicon to alloys with at most 35% germanium, so those in germanium-rich or tin alloys are unchecked, as are junctions of germanium with its tin alloys, the (110) face and the gaps.", "properties": {"barrier for holes": {"bar": "met", "least_change_taken_as_resolved": "0.2 eV"}, "barrier for electrons": {"bar": "missed, with only four measured junctions against the six needed, though those were 0.05 eV off on average", "least_change_taken_as_resolved": "0.2 eV"}}}, "limits": "The atoms are at rest and the interfaces abrupt. Each layer is taken as coherent and uniform, whether or not it could be grown so. This method's gaps are mostly too small, by up to about 0.3 eV in cubic III–V compounds, 0.5 in cubic II–VI ones and 0.9 in ZnO, so it can close a narrow gap that is really open. Against the centre of the top levels in cells of 256 atoms, in r²SCAN without spin–orbit coupling, an alloy's valence edge was mostly within 0.04 eV, but up to 0.12 too low in alloys of very unlike anions, whose highest, partly localised level lay up to 0.18 above it. The small cell also mixes the valleys, so the conduction edge can lie 0.3 eV above the cell's lowest level, and is then uncertain by about 0.1.", "definition": "A barrier is the step in energy that a carrier meets in passing from the first layer into the second, as the mean of the superlattice's two interfaces. For electrons it is the second layer's conduction edge less the first's, and for holes the first layer's valence edge less the second's.", "barriers_eV": {"HSE06": {"electrons": -0.175, "holes": 0.213}, "HSE06 with spin–orbit coupling": {"electrons": -0.175, "holes": 0.252}}, "alignment_as_calculated": "of type II, with electrons in the second layer and holes in the first, whose edges lie 0.80 eV apart, though its smaller barrier is near enough to zero for the method's error to change the type", "first_layer": {"material": "Si0.65625Ge0.34375", "cell": "one special quasirandom structure of 32 atoms", "unstrained_a_by_Vegards_law_A": 5.507, "mean_strain_in_plane_percent": -0.38, "strain_along_growth_axis_percent": 0.04, "mean_tensile_stress_in_plane_GPa": -0.5, "mean_bond_lengths_A": {"Ge–Ge": 2.43, "Si–Ge": 2.389, "Si–Si": 2.355}, "band_gap_eV": {"HSE06": 1.018, "HSE06 with spin–orbit coupling": 0.975}, "HSE06_valleys_above_conduction_edge_eV": {"Δ": [0.04, 0.04, 0.0], "X": [0.14, 0.15, 0.1], "L": [0.72, 0.7, 0.64, 0.67], "Γ": [1.99]}, "splitting_of_top_two_valence_bands_from_its_parents_under_this_strain_eV": 0.031, "small_cells_own_highest_level_above_the_valence_edge_eV": -0.004, "structure_before_relaxing": {"cell_A": [[7.758, 0.0, 0.0], [0.0, 10.972, 0.0], [0.0, 0.0, 7.806]], "symbols": ["Si", "Si", "Si", "Ge", "Si", "Ge", "Ge", "Si", "Si", "Si", "Si", "Si", "Si", "Si", "Si", "Ge", "Ge", "Ge", "Ge", "Si", "Ge", "Si", "Ge", "Si", "Ge", "Si", "Si", "Si", "Si", "Si", "Ge", "Si"], "positions_A": [[0.0, 0.0, 0.976], [0.0, 1.372, 2.927], [1.94, 2.743, 2.927], [1.94, 4.114, 0.976], [0.0, 0.0, 4.879], [0.0, 1.372, 6.83], [1.94, 2.743, 6.83], [1.94, 4.114, 4.879], [0.0, 5.486, 0.976], [0.0, 6.858, 2.927], [1.94, 8.229, 2.927], [1.94, 9.6, 0.976], [0.0, 5.486, 4.879], [0.0, 6.858, 6.83], [1.94, 8.229, 6.83], [1.94, 9.6, 4.879], [3.879, 0.0, 0.976], [3.879, 1.372, 2.927], [5.819, 2.743, 2.927], [5.819, 4.114, 0.976], [3.879, 0.0, 4.879], [3.879, 1.372, 6.83], [5.819, 2.743, 6.83], [5.819, 4.114, 4.879], [3.879, 5.486, 0.976], [3.879, 6.858, 2.927], [5.819, 8.229, 2.927], [5.819, 9.6, 0.976], [3.879, 5.486, 4.879], [3.879, 6.858, 6.83], [5.819, 8.229, 6.83], [5.819, 9.6, 4.879]]}, "structure_after_relaxing": {"cell_A": [[7.758, 0.0, 0.0], [0.0, 10.972, 0.0], [0.0, 0.0, 7.791]], "symbols": ["Si", "Si", "Si", "Ge", "Si", "Ge", "Ge", "Si", "Si", "Si", "Si", "Si", "Si", "Si", "Si", "Ge", "Ge", "Ge", "Ge", "Si", "Ge", "Si", "Ge", "Si", "Ge", "Si", "Si", "Si", "Si", "Si", "Ge", "Si"], "positions_A": [[0.007, -0.031, 1.007], [0.021, 1.349, 2.926], [1.904, 2.749, 2.951], [1.909, 4.121, 1.004], [-0.02, -0.014, 4.838], [-0.008, 1.319, 6.814], [1.953, 2.748, 6.787], [1.934, 4.142, 4.841], [-0.021, 5.518, 0.976], [-0.007, 6.856, 2.922], [1.933, 8.199, 2.901], [1.915, 9.557, 0.975], [0.006, 5.503, 4.866], [0.02, 6.83, 6.817], [1.924, 8.199, 6.839], [1.909, 9.561, 4.869], [3.873, -0.029, 0.955], [3.859, 1.4, 2.922], [5.859, 2.779, 2.923], [5.847, 4.148, 0.974], [3.902, -0.013, 4.888], [3.887, 1.372, 6.818], [5.805, 2.778, 6.817], [5.823, 4.17, 4.869], [3.901, 5.519, 0.984], [3.885, 6.887, 2.946], [5.826, 8.227, 2.928], [5.843, 9.585, 1.002], [3.872, 5.504, 4.858], [3.858, 6.861, 6.793], [5.833, 8.227, 6.81], [5.848, 9.59, 4.841]]}}, "second_layer": {"material": "Si", "cell": "four atoms", "unstrained_a_by_Vegards_law_A": 5.432, "mean_strain_in_plane_percent": 0.99, "strain_along_growth_axis_percent": -0.47, "mean_tensile_stress_in_plane_GPa": 2.2, "mean_bond_lengths_A": {"Si–Si": 2.364}, "band_gap_eV": {"HSE06": 1.056, "HSE06 with spin–orbit coupling": 1.052}, "HSE06_valleys_above_conduction_edge_eV": {"Δ": [-0.0, -0.0, 0.05], "X": [0.15, 0.15, 0.1], "L": [0.95, 0.95, 1.1, 1.1], "Γ": [2.07]}, "r2SCAN_splitting_of_top_two_valence_bands_eV": 0.118, "structure_before_relaxing": {"cell_A": [[3.879, 0.0, 0.0], [0.0, 5.486, 0.0], [0.0, 0.0, 3.818]], "symbols": ["Si", "Si", "Si", "Si"], "positions_A": [[0.0, 0.0, 0.955], [0.0, 1.372, 2.864], [1.94, 2.743, 2.864], [1.94, 4.114, 0.955]]}, "structure_after_relaxing": {"cell_A": [[3.879, 0.0, 0.0], [0.0, 5.486, 0.0], [0.0, 0.0, 3.823]], "symbols": ["Si", "Si", "Si", "Si"], "positions_A": [[0.0, -0.005, 0.956], [-0.0, 1.376, 2.867], [1.94, 2.738, 2.867], [1.94, 4.119, 0.956]]}}, "superlattice_before_relaxing": {"cell_A": [[7.758, 0.0, 0.0], [0.0, 10.972, 0.0], [0.0, 0.0, 30.874]], "symbols": ["Si", "Si", "Si", "Ge", "Si", "Ge", "Ge", "Si", "Si", "Si", "Si", "Si", "Si", "Si", "Si", "Ge", "Ge", "Ge", "Ge", "Si", "Ge", "Si", "Ge", "Si", "Ge", "Si", "Si", "Si", "Si", "Si", "Ge", "Si", "Si", "Si", "Si", "Ge", "Si", "Ge", "Ge", "Si", "Si", "Si", "Si", "Si", "Si", "Si", "Si", "Ge", "Ge", "Ge", "Ge", "Si", "Ge", "Si", "Ge", "Si", "Ge", "Si", "Si", "Si", "Si", "Si", "Ge", "Si", "Si", "Si", "Si", "Si", "Si", "Si", "Si", "Si", "Si", "Si", "Si", "Si", "Si", "Si", "Si", "Si", "Si", "Si", "Si", "Si", "Si", "Si", "Si", "Si", "Si", "Si", "Si", "Si", "Si", "Si", "Si", "Si", "Si", "Si", "Si", "Si", "Si", "Si", "Si", "Si", "Si", "Si", "Si", "Si", "Si", "Si", "Si", "Si", "Si", "Si", "Si", "Si", "Si", "Si", "Si", "Si", "Si", "Si", "Si", "Si", "Si", "Si", "Si", "Si"], "positions_A": [[0.007, 10.941, 1.007], [0.021, 1.349, 2.926], [1.904, 2.749, 2.951], [1.909, 4.121, 1.004], [7.738, 10.958, 4.838], [7.75, 1.319, 6.814], [1.953, 2.748, 6.787], [1.934, 4.142, 4.841], [7.737, 5.518, 0.976], [7.751, 6.856, 2.922], [1.933, 8.199, 2.901], [1.915, 9.557, 0.975], [0.006, 5.503, 4.866], [0.02, 6.83, 6.817], [1.924, 8.199, 6.839], [1.909, 9.561, 4.869], [3.873, 10.943, 0.955], [3.859, 1.4, 2.922], [5.859, 2.779, 2.923], [5.847, 4.148, 0.974], [3.902, 10.959, 4.888], [3.887, 1.372, 6.818], [5.805, 2.778, 6.817], [5.823, 4.17, 4.869], [3.901, 5.519, 0.984], [3.885, 6.887, 2.946], [5.826, 8.227, 2.928], [5.843, 9.585, 1.002], [3.872, 5.504, 4.858], [3.858, 6.861, 6.793], [5.833, 8.227, 6.81], [5.848, 9.59, 4.841], [0.007, 10.941, 8.798], [0.021, 1.349, 10.717], [1.904, 2.749, 10.742], [1.909, 4.121, 8.795], [7.738, 10.958, 12.629], [7.75, 1.319, 14.606], [1.953, 2.748, 14.578], [1.934, 4.142, 12.632], [7.737, 5.518, 8.768], [7.751, 6.856, 10.713], [1.933, 8.199, 10.692], [1.915, 9.557, 8.766], [0.006, 5.503, 12.657], [0.02, 6.83, 14.608], [1.924, 8.199, 14.63], [1.909, 9.561, 12.66], [3.873, 10.943, 8.747], [3.859, 1.4, 10.713], [5.859, 2.779, 10.714], [5.847, 4.148, 8.765], [3.902, 10.959, 12.679], [3.887, 1.372, 14.609], [5.805, 2.778, 14.608], [5.823, 4.17, 12.66], [3.901, 5.519, 8.776], [3.885, 6.887, 10.737], [5.826, 8.227, 10.719], [5.843, 9.585, 8.793], [3.872, 5.504, 12.649], [3.858, 6.861, 14.584], [5.833, 8.227, 14.602], [5.848, 9.59, 12.632], [0.0, 10.967, 16.538], [0.0, 1.376, 18.45], [1.94, 2.738, 18.45], [1.94, 4.119, 16.538], [0.0, 10.967, 20.361], [0.0, 1.376, 22.273], [1.94, 2.738, 22.273], [1.94, 4.119, 20.361], [0.0, 10.967, 24.184], [0.0, 1.376, 26.096], [1.94, 2.738, 26.096], [1.94, 4.119, 24.184], [0.0, 10.967, 28.007], [0.0, 1.376, 29.919], [1.94, 2.738, 29.919], [1.94, 4.119, 28.007], [0.0, 5.481, 16.538], [0.0, 6.862, 18.45], [1.94, 8.224, 18.45], [1.94, 9.605, 16.538], [0.0, 5.481, 20.361], [0.0, 6.862, 22.273], [1.94, 8.224, 22.273], [1.94, 9.605, 20.361], [0.0, 5.481, 24.184], [0.0, 6.862, 26.096], [1.94, 8.224, 26.096], [1.94, 9.605, 24.184], [0.0, 5.481, 28.007], [0.0, 6.862, 29.919], [1.94, 8.224, 29.919], [1.94, 9.605, 28.007], [3.879, 10.967, 16.538], [3.879, 1.376, 18.45], [5.819, 2.738, 18.45], [5.819, 4.119, 16.538], [3.879, 10.967, 20.361], [3.879, 1.376, 22.273], [5.819, 2.738, 22.273], [5.819, 4.119, 20.361], [3.879, 10.967, 24.184], [3.879, 1.376, 26.096], [5.819, 2.738, 26.096], [5.819, 4.119, 24.184], [3.879, 10.967, 28.007], [3.879, 1.376, 29.919], [5.819, 2.738, 29.919], [5.819, 4.119, 28.007], [3.879, 5.481, 16.538], [3.879, 6.862, 18.45], [5.819, 8.224, 18.45], [5.819, 9.605, 16.538], [3.879, 5.481, 20.361], [3.879, 6.862, 22.273], [5.819, 8.224, 22.273], [5.819, 9.605, 20.361], [3.879, 5.481, 24.184], [3.879, 6.862, 26.096], [5.819, 8.224, 26.096], [5.819, 9.605, 24.184], [3.879, 5.481, 28.007], [3.879, 6.862, 29.919], [5.819, 8.224, 29.919], [5.819, 9.605, 28.007]]}, "superlattice_after_relaxing": {"cell_A": [[7.758, 0.0, 0.0], [0.0, 10.972, 0.0], [0.0, 0.0, 30.874]], "symbols": ["Si", "Si", "Si", "Ge", "Si", "Ge", "Ge", "Si", "Si", "Si", "Si", "Si", "Si", "Si", "Si", "Ge", "Ge", "Ge", "Ge", "Si", "Ge", "Si", "Ge", "Si", "Ge", "Si", "Si", "Si", "Si", "Si", "Ge", "Si", "Si", "Si", "Si", "Ge", "Si", "Ge", "Ge", "Si", "Si", "Si", "Si", "Si", "Si", "Si", "Si", "Ge", "Ge", "Ge", "Ge", "Si", "Ge", "Si", "Ge", "Si", "Ge", "Si", "Si", "Si", "Si", "Si", "Ge", "Si", "Si", "Si", "Si", "Si", "Si", "Si", "Si", "Si", "Si", "Si", "Si", "Si", "Si", "Si", "Si", "Si", "Si", "Si", "Si", "Si", "Si", "Si", "Si", "Si", "Si", "Si", "Si", "Si", "Si", "Si", "Si", "Si", "Si", "Si", "Si", "Si", "Si", "Si", "Si", "Si", "Si", "Si", "Si", "Si", "Si", "Si", "Si", "Si", "Si", "Si", "Si", "Si", "Si", "Si", "Si", "Si", "Si", "Si", "Si", "Si", "Si", "Si", "Si", "Si"], "positions_A": [[0.005, 10.965, 0.987], [0.019, 1.349, 2.925], [1.902, 2.752, 2.943], [1.904, 4.104, 0.974], [7.738, 10.952, 4.832], [7.75, 1.316, 6.808], [1.954, 2.746, 6.782], [1.935, 4.144, 4.836], [7.734, 5.517, 0.97], [7.75, 6.847, 2.92], [1.93, 8.195, 2.892], [1.91, 9.57, 0.977], [0.006, 5.502, 4.867], [0.021, 6.828, 6.816], [1.925, 8.196, 6.836], [1.91, 9.554, 4.864], [3.876, 10.942, 0.948], [3.859, 1.4, 2.916], [5.859, 2.782, 2.916], [5.85, 4.125, 0.943], [3.903, 10.954, 4.883], [3.887, 1.367, 6.816], [5.805, 2.776, 6.812], [5.822, 4.172, 4.865], [3.903, 5.506, 0.98], [3.886, 6.88, 2.94], [5.828, 8.223, 2.917], [5.849, 9.579, 0.985], [3.871, 5.506, 4.858], [3.859, 6.86, 6.794], [5.834, 8.224, 6.806], [5.848, 9.582, 4.833], [0.008, 10.938, 8.792], [0.022, 1.342, 10.713], [1.903, 2.745, 10.744], [1.909, 4.118, 8.794], [7.74, 10.956, 12.63], [7.754, 1.339, 14.595], [1.962, 2.771, 14.6], [1.936, 4.141, 12.632], [7.737, 5.516, 8.766], [7.751, 6.854, 10.709], [1.932, 8.197, 10.687], [1.915, 9.554, 8.763], [0.008, 5.505, 12.655], [0.024, 6.825, 14.611], [1.935, 8.193, 14.632], [1.91, 9.552, 12.659], [3.873, 10.941, 8.75], [3.859, 1.395, 10.722], [5.86, 2.775, 10.714], [5.847, 4.145, 8.763], [3.901, 10.953, 12.693], [3.883, 1.36, 14.636], [5.796, 2.78, 14.608], [5.822, 4.171, 12.658], [3.901, 5.517, 8.776], [3.886, 6.888, 10.735], [5.827, 8.227, 10.715], [5.844, 9.582, 8.789], [3.871, 5.502, 12.643], [3.856, 6.83, 14.599], [5.825, 8.212, 14.601], [5.848, 9.581, 12.633], [0.003, 10.942, 16.557], [0.002, 1.376, 18.45], [1.941, 2.737, 18.457], [1.943, 4.137, 16.566], [-0.0, 10.972, 20.366], [-0.0, 1.379, 22.279], [1.939, 2.741, 22.276], [1.939, 4.121, 20.365], [-0.0, 10.969, 24.19], [0.0, 1.383, 26.1], [1.94, 2.743, 26.095], [1.939, 4.124, 24.185], [-0.002, 10.968, 28.006], [-0.002, 1.358, 29.928], [1.931, 2.717, 29.899], [1.938, 4.121, 28.008], [0.003, 5.482, 16.545], [0.001, 6.872, 18.45], [1.942, 8.228, 18.458], [1.944, 9.591, 16.536], [-0.0, 5.483, 20.359], [-0.0, 6.864, 22.272], [1.939, 8.226, 22.275], [1.939, 9.612, 20.366], [0.0, 5.485, 24.186], [0.0, 6.864, 26.1], [1.94, 8.226, 26.101], [1.939, 9.606, 24.188], [-0.001, 5.48, 28.01], [-0.003, 6.868, 29.916], [1.93, 8.229, 29.917], [1.938, 9.613, 28.009], [3.876, 10.966, 16.546], [3.877, 1.376, 18.455], [5.818, 2.736, 18.455], [5.816, 4.144, 16.57], [3.879, 10.971, 20.366], [3.879, 1.38, 22.275], [5.819, 2.741, 22.278], [5.82, 4.118, 20.365], [3.879, 10.968, 24.182], [3.879, 1.38, 26.088], [5.818, 2.742, 26.096], [5.819, 4.124, 24.187], [3.881, 10.971, 27.995], [3.882, 1.387, 29.893], [5.828, 2.736, 29.919], [5.82, 4.12, 28.01], [3.877, 5.494, 16.543], [3.878, 6.87, 18.455], [5.817, 8.227, 18.459], [5.814, 9.61, 16.555], [3.88, 5.48, 20.361], [3.879, 6.864, 22.272], [5.819, 8.227, 22.276], [5.819, 9.61, 20.367], [3.879, 5.484, 24.184], [3.879, 6.861, 26.098], [5.818, 8.223, 26.101], [5.819, 9.606, 24.189], [3.88, 5.484, 28.014], [3.881, 6.893, 29.905], [5.828, 8.236, 29.92], [5.82, 9.611, 28.007]]}, "run_times": ["r²SCAN+rVV10 relaxation of a strained layer in VASP, 2 runs (4 to 32 atoms): 63 to 1,124 s each on 16 vCPUs (AMD EPYC).", "r²SCAN and HSE06 levels of a strained layer in VASP, 2 runs (4 to 32 atoms): 29 to 1,073 s each on 16 vCPUs (AMD EPYC, Intel Xeon).", "r²SCAN levels of a strained layer, without and with spin–orbit coupling, in VASP, 2 runs (4 to 32 atoms): 26 to 315 s each on 16 vCPUs (AMD EPYC).", "r²SCAN relaxation of the superlattice in VASP (128 atoms): 474 s on 60 vCPUs (Intel Xeon)."]}